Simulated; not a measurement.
{"material": "amorphous SiO₂/largely crystalline HfO₂ with an oxide layer of 75% Ta and 25% Pr", "family": "dipole layers between amorphous silica and largely crystalline hafnia", "design": {"dopant": "Pr", "codopant": "Ta", "share": 75}, "added_cations_1e14_per_cm2": {"Pr": 1.81, "Ta": 5.44}, "method": "Learned potentials made this structure. NEP89 quenched the two films, and PET-MAD relaxed them, and then, with every mass set to 25 u, melted the middle of the stack at 5000 K, held it at 3200 K for 4.5 ps, cooled it to 1400 K in 9 ps and then to 100 K, and relaxed it. r²SCAN in our DFT code at 500 eV (PAW, Γ point, dipole correction) then relaxed it for up to 12 steps, towards 0.12 eV/Å. Atoms tagged 0 stayed where the potentials put them, and those tagged 2 moved as one body. The undoped stacks' and crystalline oxides' values were calculated beforehand in our DFT code, with the same PAW files. A threshold shift is the vacuum step of a blank, which is the same stack with a layer of HfO₂, less this stack's. The learned potential is poor for open 4f shells, so it melted La in place of Pr, and only the DFT relaxation tells the two apart. There Pr is trivalent, with its 4f electrons held in the core, so their levels are left out of the gap.", "check_against_measurements": "This method missed its check: for six elements, differences between mean shifts were 0.32 V off, where 0.25 was allowed and predicting no change gives 0.44. That supports a large change's direction, and not its size. The other quantities are unchecked. No measured shift was compared for Pr.", "limits": "There is no silicon channel, gate metal or fixed charge, and the layer was put at the interface by hand. The potentials have no explicit long-range electrostatics. PET-MAD's energies favour large dipoles more than r²SCAN's do, so it probably exaggerates differences between layers. The slab's free faces can set its gap. The melt's height is fixed by an assumed volume for each oxide, which the added thickness mostly repeats.", "note": "This is one small glass. Its step scatters from glass to glass by 0.6 to 1.2 V, depending on the layer, so only the mean of many is a prediction. A state's shares are as our DFT code divides it among the atoms, and another division would give other shares.", "caution": "Some of these results are doubtful; see the notes after them.", "zero_of_the_shifts": "The blank only adds HfO₂ to HfO₂, which should shift nothing, yet its vacuum step lies 0.26 ± 0.05 V from that of the stack with no layer, for an unknown cause. So the zero of these shifts is unsure by about that much, and those from the blank were mostly more negative than the measured ones. This layer's mean shift is negative from the blank and positive from the stack with no layer, so the calculation doesn't show which way it moves a threshold.", "threshold_shift_of_all_cells_V": {"mean": -0.26, "standard_error": 0.074, "cells": 127, "mean_from_the_stack_with_no_layer": 0.009}, "r2SCAN": {"vacuum_step_hafnia_less_silica_eV": -0.957, "slab_gap_eV": 3.973, "highest_filled_state_shares": {"Si": 0.01, "O": 0.96, "Hf": 0.02, "Ta": 0.01, "Pr": 0.01}, "lowest_empty_state_shares": {"Si": 0.0, "O": 0.34, "Hf": 0.13, "Ta": 0.52, "Pr": 0.01}, "threshold_shift_V": -0.659, "largest_force_left_eV_per_angstrom": 0.095, "dopants": {"Pr": {"effective_coordination_number": 5.7, "oxygen_bond_angstrom": 2.409, "share_of_its_oxygens_on_Si": 0.36, "share_of_its_oxygens_on_Hf": 0.36}, "Ta": {"effective_coordination_number": 4.98, "oxygen_bond_angstrom": 1.925, "share_of_its_oxygens_on_Si": 0.14, "share_of_its_oxygens_on_Hf": 0.66}}, "Si_O_Si_bridges": 43, "oxygens_on_one_Si": 10, "O_O_bonds": 0}, "structure_from_the_learned_potentials": {"cell_angstrom": [10.5, 10.5, 30.0], "elements": "Si O Si O O O O O O Si O O O O Si Si O Si O Si O O O O Si O Si Si O O Si O O Si Si Si O O O Si O Si O O O Si Si Si Si O O O O O O O O O O O Si Si O O Si O O Si O O O O Hf O O O O O O O O O O O Hf Hf Hf O Hf O O O O O Hf Hf O O Hf O Hf O O O Hf O O O O Hf Hf O O Hf O O O O Hf Hf O O Hf Hf O O Hf O O Hf O O O Hf Hf O O O Hf O Hf O Hf O O Ta O O O Ta Ta O Ta O O O Ta O Ta O O O O Pr O Pr O O O O", "tags": "11101010110010101110000110000110000010011010110111100110111000100001110011112122211211121222111221212222121122212221211121121112211112211221222211111111111111111111111111", "positions_angstrom": [[1.501, 9.487, 17.43], [10.414, 1.416, 10.673], [2.688, 8.934, 11.82], [9.895, 1.526, 6.316], [5.796, 5.217, 11.637], [2.95, 8.216, 5.594], [2.545, 9.275, 16.214], [3.954, 6.67, 9.018], [8.12, 5.441, 12.586], [10.271, 1.929, 12.26], [7.539, 0.433, 5.547], [5.524, 9.154, 5.518], [1.589, 7.731, 11.866], [8.316, 4.594, 7.959], [6.722, 9.067, 11.028], [4.426, 3.384, 8.841], [4.478, 5.77, 17.307], [7.229, 4.582, 9.112], [2.311, 2.176, 10.516], [0.412, 2.685, 6.858], [1.203, 8.597, 7.505], [1.874, 0.763, 8.483], [1.94, 2.366, 6.442], [7.468, 6.009, 9.887], [7.131, 6.162, 11.473], [10.326, 4.081, 6.294], [7.068, 9.426, 5.989], [8.041, 10.284, 8.588], [0.317, 2.795, 8.487], [5.688, 8.449, 9.98], [2.464, 1.47, 11.994], [9.375, 7.399, 7.539], [2.1, 6.208, 7.088], [9.219, 7.242, 5.921], [4.06, 9.236, 6.248], [2.875, 1.327, 7.293], [9.667, 3.458, 12.232], [3.12, 4.274, 8.513], [8.546, 5.795, 5.596], [9.711, 5.033, 12.514], [5.415, 5.338, 14.424], [1.636, 7.568, 6.315], [6.228, 2.767, 12.618], [5.764, 4.244, 8.488], [7.311, 3.495, 10.336], [5.965, 3.613, 11.275], [8.265, 1.59, 6.424], [4.28, 8.232, 9.251], [0.756, 6.994, 10.701], [4.699, 3.079, 10.424], [7.74, 9.97, 10.141], [0.289, 7.352, 5.389], [3.415, 0.221, 6.249], [10.222, 5.972, 11.349], [3.241, 8.888, 10.288], [9.588, 9.929, 8.252], [6.196, 10.114, 12.167], [2.033, 10.404, 11.916], [9.455, 1.003, 13.24], [7.849, 1.303, 8.003], [10.303, 8.498, 8.302], [2.657, 5.803, 8.562], [1.563, 6.04, 9.695], [7.112, 9.356, 7.621], [8.732, 4.411, 6.415], [4.313, 8.902, 7.799], [8.168, 8.371, 5.387], [1.054, 1.764, 9.538], [1.3, 2.168, 12.878], [10.468, 8.106, 9.85], [4.19, 2.051, 7.939], [7.878, 3.098, 5.922], [3.91, 8.527, 15.04], [5.917, 7.521, 19.128], [0.606, 2.758, 20.687], [6.961, 1.493, 14.644], [0.711, 4.186, 24.612], [4.205, 2.79, 20.685], [4.213, 4.187, 24.612], [0.712, 9.436, 24.612], [9.464, 1.777, 22.603], [2.618, 7.498, 19.056], [0.512, 7.957, 20.375], [7.712, 9.435, 24.612], [5.727, 1.444, 16.465], [2.373, 3.774, 20.535], [4.22, 6.343, 19.254], [4.214, 9.435, 24.612], [0.848, 6.459, 18.825], [5.963, 9.753, 22.792], [5.961, 1.78, 22.603], [9.464, 9.752, 22.792], [7.578, 1.121, 17.29], [5.968, 2.314, 18.959], [9.492, 3.947, 20.502], [2.462, 8.285, 24.183], [4.209, 6.995, 24.55], [0.595, 8.174, 17.664], [9.464, 3.036, 24.185], [7.739, 2.725, 20.641], [4.213, 5.62, 23.082], [7.715, 4.186, 24.613], [7.715, 6.994, 24.553], [4.214, 1.746, 24.559], [9.483, 9.186, 20.714], [2.462, 4.504, 22.794], [4.215, 7.99, 20.809], [2.206, 10.017, 18.894], [9.464, 4.5, 22.79], [5.963, 3.035, 24.186], [9.464, 8.284, 24.183], [7.7, 0.046, 21.019], [0.713, 6.994, 24.556], [4.214, 0.373, 23.087], [2.457, 7.031, 22.599], [4.292, 5.236, 20.946], [0.714, 1.745, 24.558], [0.529, 5.513, 16.982], [4.19, 1.2, 19.311], [2.43, 8.877, 20.602], [2.465, 1.783, 22.604], [4.094, 10.442, 20.921], [0.598, 1.194, 19.235], [2.463, 3.037, 24.187], [0.71, 10.497, 20.968], [7.856, 7.953, 20.556], [5.946, 9.018, 20.591], [5.964, 4.503, 22.794], [5.964, 7.028, 22.6], [5.966, 3.746, 20.595], [0.706, 5.248, 20.921], [9.397, 2.38, 18.919], [7.718, 5.255, 21.033], [7.714, 0.37, 23.085], [0.712, 5.622, 23.082], [8.543, 9.047, 15.335], [3.208, 6.676, 15.104], [7.713, 1.744, 24.554], [0.714, 0.372, 23.086], [9.345, 5.49, 19.119], [7.715, 5.619, 23.083], [9.466, 7.028, 22.6], [5.963, 8.285, 24.182], [2.464, 9.756, 22.795], [2.425, 5.025, 19.002], [4.085, 5.069, 15.66], [4.866, 0.176, 14.852], [0.626, 0.379, 17.204], [6.088, 10.356, 19.154], [7.711, 1.219, 19.278], [0.616, 4.497, 15.488], [8.0, 6.086, 15.35], [7.57, 6.408, 19.358], [2.43, 3.99, 15.396], [7.22, 7.742, 11.836], [0.004, 5.35, 13.888], [5.633, 0.96, 13.333], [2.376, 2.177, 19.104], [7.556, 7.702, 16.052], [5.738, 8.154, 15.784], [4.167, 0.855, 17.386], [8.148, 7.409, 17.813], [3.705, 8.756, 13.051], [9.339, 0.715, 15.54], [9.864, 3.166, 15.606], [7.23, 4.049, 14.603], [6.245, 5.046, 19.056], [3.939, 1.547, 12.638], [9.278, 10.368, 19.133], [5.322, 3.303, 15.987]]}, "structure_after_r2SCAN": {"cell_angstrom": [10.5, 10.5, 30.0], "elements": "Si O Si O O O O O O Si O O O O Si Si O Si O Si O O O O Si O Si Si O O Si O O Si Si Si O O O Si O Si O O O Si Si Si Si O O O O O O O O O O O Si Si O O Si O O Si O O O O Hf O O O O O O O O O O O Hf Hf Hf O Hf O O O O O Hf Hf O O Hf O Hf O O O Hf O O O O Hf Hf O O Hf O O O O Hf Hf O O Hf Hf O O Hf O O Hf O O O Hf Hf O O O Hf O Hf O Hf O O Ta O O O Ta Ta O Ta O O O Ta O Ta O O O O Pr O Pr O O O O", "tags": "11101010110010101110000110000110000010011010110111100110111000100001110011112122211211121222111221212222121122212221211121121112211112211221222211111111111111111111111111", "positions_angstrom": [[1.085, 9.255, 17.304], [10.315, 1.316, 10.598], [2.558, 8.851, 11.783], [9.895, 1.526, 6.316], [5.692, 5.207, 11.586], [2.95, 8.216, 5.594], [2.189, 9.068, 16.136], [3.954, 6.67, 9.018], [7.989, 5.367, 12.548], [10.068, 1.825, 12.178], [7.539, 0.433, 5.547], [5.524, 9.154, 5.518], [1.481, 7.632, 11.862], [8.316, 4.594, 7.959], [6.674, 9.079, 11.033], [4.426, 3.384, 8.841], [4.007, 5.603, 17.215], [7.222, 4.578, 9.113], [2.197, 2.142, 10.574], [0.412, 2.685, 6.858], [1.203, 8.597, 7.505], [1.874, 0.763, 8.483], [1.94, 2.366, 6.442], [7.415, 6.014, 9.876], [7.032, 6.15, 11.453], [10.326, 4.081, 6.294], [7.068, 9.426, 5.989], [8.041, 10.284, 8.588], [0.317, 2.795, 8.487], [5.608, 8.506, 9.999], [2.284, 1.387, 12.029], [9.375, 7.399, 7.539], [2.1, 6.208, 7.088], [9.219, 7.242, 5.921], [4.06, 9.236, 6.248], [2.875, 1.327, 7.293], [9.541, 3.378, 12.089], [3.12, 4.274, 8.513], [8.546, 5.795, 5.596], [9.566, 4.941, 12.406], [5.119, 5.232, 14.328], [1.636, 7.568, 6.315], [6.091, 2.731, 12.602], [5.764, 4.244, 8.488], [7.265, 3.495, 10.346], [5.899, 3.598, 11.262], [8.265, 1.59, 6.424], [4.226, 8.239, 9.252], [0.668, 6.913, 10.673], [4.653, 3.03, 10.408], [7.717, 9.95, 10.137], [0.289, 7.352, 5.389], [3.415, 0.221, 6.249], [10.091, 5.884, 11.242], [3.116, 8.833, 10.252], [9.588, 9.929, 8.252], [6.108, 10.122, 12.153], [1.892, 10.316, 11.897], [9.167, 0.926, 13.108], [7.849, 1.303, 8.003], [10.303, 8.498, 8.302], [2.657, 5.803, 8.562], [1.536, 6.007, 9.676], [7.112, 9.356, 7.621], [8.732, 4.411, 6.415], [4.313, 8.902, 7.799], [8.168, 8.371, 5.387], [1.001, 1.728, 9.532], [1.066, 2.018, 12.887], [10.437, 8.08, 9.84], [4.19, 2.051, 7.939], [7.878, 3.098, 5.922], [3.637, 8.395, 14.986], [5.434, 7.232, 19.056], [0.123, 2.427, 20.626], [6.716, 1.487, 14.685], [0.207, 3.799, 24.512], [3.737, 2.449, 20.554], [3.709, 3.799, 24.512], [0.208, 9.048, 24.512], [8.96, 1.39, 22.502], [2.141, 7.223, 18.964], [0.012, 7.641, 20.26], [7.208, 9.047, 24.511], [5.36, 1.364, 16.488], [1.89, 3.464, 20.431], [3.728, 6.056, 19.181], [3.71, 9.048, 24.512], [0.374, 6.209, 18.688], [5.459, 9.365, 22.692], [5.457, 1.392, 22.502], [8.96, 9.364, 22.691], [7.195, 0.817, 17.23], [5.508, 2.034, 18.777], [9.014, 3.638, 20.392], [1.958, 7.897, 24.083], [3.705, 6.608, 24.45], [0.175, 7.944, 17.551], [8.96, 2.648, 24.084], [7.235, 2.387, 20.548], [3.709, 5.233, 22.982], [7.211, 3.798, 24.512], [7.211, 6.606, 24.452], [3.71, 1.358, 24.459], [8.995, 8.865, 20.609], [1.958, 4.117, 22.694], [3.721, 7.656, 20.738], [1.776, 9.761, 18.788], [8.96, 4.112, 22.69], [5.459, 2.647, 24.085], [8.96, 7.897, 24.083], [7.202, -0.3, 20.91], [0.209, 6.606, 24.456], [3.71, -0.014, 22.986], [1.953, 6.643, 22.498], [3.799, 4.888, 20.844], [0.21, 1.357, 24.458], [0.14, 5.327, 16.839], [3.683, 0.888, 19.18], [1.947, 8.574, 20.498], [1.961, 1.395, 22.504], [3.597, 10.103, 20.81], [0.118, 0.903, 19.166], [1.959, 2.649, 24.087], [0.232, 10.154, 20.869], [7.367, 7.632, 20.5], [5.438, 8.717, 20.492], [5.46, 4.115, 22.694], [5.46, 6.641, 22.5], [5.479, 3.443, 20.452], [0.202, 4.897, 20.836], [8.93, 2.109, 18.842], [7.219, 4.92, 20.916], [7.21, -0.017, 22.985], [0.208, 5.234, 22.982], [8.258, 8.92, 15.279], [2.908, 6.564, 14.953], [7.209, 1.356, 24.454], [0.21, -0.015, 22.985], [8.87, 5.204, 19.015], [7.211, 5.232, 22.983], [8.962, 6.64, 22.5], [5.459, 7.898, 24.082], [1.96, 9.369, 22.695], [1.932, 4.75, 18.922], [3.754, 4.942, 15.528], [4.693, 0.048, 14.826], [0.179, 0.134, 17.098], [5.58, 10.079, 19.061], [7.24, 0.896, 19.201], [0.313, 4.325, 15.351], [7.791, 5.973, 15.271], [7.091, 6.124, 19.271], [2.129, 3.834, 15.27], [7.132, 7.728, 11.83], [-0.136, 5.267, 13.771], [5.448, 0.908, 13.338], [1.878, 1.902, 19.006], [7.281, 7.56, 15.981], [5.453, 7.948, 15.71], [3.724, 0.718, 17.235], [7.708, 7.199, 17.782], [3.592, 8.677, 12.999], [8.952, 0.608, 15.426], [9.514, 3.027, 15.419], [6.938, 3.961, 14.564], [5.758, 4.76, 18.936], [3.748, 1.511, 12.695], [8.817, 10.084, 19.055], [5.001, 3.218, 15.929]]}, "notes_on_the_results": {"known_limit": "Where our DFT code holds a lanthanide's 4f shell in the core, it uses pslibrary's PAW files with an added f projector. That projector was set by agreement with VASP, so a repeat in VASP isn't wholly independent. "}, "run_times": ["melt and quench of 2 cells with the learned potential PET-MAD, 64 runs (170 atoms): 3,091 to 5,997 s each on 4 vCPUs (AMD EPYC, Intel Xeon).", "r²SCAN relaxation in our DFT code, 128 runs (170 atoms): 136 to 836 s each on 16 vCPUs (AMD EPYC, Intel Xeon).", "HSE06 single point in our DFT code, 4 runs (170 atoms): 491 to 578 s each on 16 vCPUs (AMD EPYC)."]}